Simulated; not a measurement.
{"formula": "Ca2SnS4", "space_group": "Ama2", "property": "band gap", "method": {"name": "HSE06, without phonons or spin–orbit coupling, but for the values that name the coupling", "program": "dft", "known_error": "In our tests on 150 semiconductors to which it gave 1 to 4 eV, HSE06 missed the measured gap by 0.3 eV on average, and was up to about 1 eV too narrow in ionic ones."}, "notes": ["HSE06's band edges were sought on its k-mesh, at points where the ground state's bands lie at or near their edges, and where its own levels pointed to a narrower gap. So a place that symmetry doesn't fix is usually taken from those bands, and is only rough.", "The change that spin–orbit coupling makes to the gap is from HSE06 made self-consistent with it.", "Coordinates of k are in the reciprocal axes of the conventional cell."], "caution": "The crystal's structure or ground state is in some doubt; see the notes after the results.", "values": {"band_gap_eV": 3.57, "gap_type": "indirect", "valence_top_at": "near k = (0.33, 0, 0)", "conduction_bottom_at": "Γ", "least_direct_gap_eV": 3.67, "least_direct_gap_at": "Γ", "band_gap_with_spin_orbit_eV": 3.56, "least_direct_gap_with_spin_orbit_eV": 3.65}, "measured": ["Measured on Ca2SnS4 (orthorhombic): band gap 2.32 eV."], "structure": {"cell": {"a": 9.669, "b": 10.031, "c": 6.977}, "sites": [["Ca", "4a", 0, 0, 0], ["Ca", "4b", 0.25, 0.1918, 0.4616], ["Sn", "4b", 0.25, 0.2766, 0.9738], ["S", "4b", 0.25, 0.0643, 0.8066], ["S", "4b", 0.25, 0.445, 0.734], ["S", "8c", 0.052, 0.2665, 0.1779]], "relaxed_in": "r²SCAN+rVV10", "starting_structure": "a calculated one from the Alexandria database"}, "ground_state": {"method": "r²SCAN+rVV10", "program": "dft", "energy_above_hull_meV_per_atom": 79, "band_gap_eV": 3.0, "band_gap_with_spin_orbit_eV": 3.0, "magnetic_order": "none"}, "notes_on_the_results": {"notes": ["At their nearest, the two edges' k-points lie 0.22 Å⁻¹ apart.", "The remaining notes are on the crystal's structure and ground state.", "Another structure of this formula, one from the Materials Project in space group Pbam, lies 62 meV per atom below the crystal.", "Another structure of this formula, one from the Materials Project in space group Pnma, lies 57 meV per atom below the crystal."]}, "run_times": {"this_property": ["HSE06 single point with band energies, 2 runs (14 atoms): 16 s (32 k-points, bands at 5 k-points) and 22 s (16 k-points, bands at 1 k-point) on 16 vCPUs.", "HSE06+SOC single point with band energies (14 atoms, 16 k-points, bands at 1 k-point): 86 s on 16 vCPUs (Intel Xeon).", "Together these used 33 vCPU-minutes."]}}